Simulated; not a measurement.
{"formula": "CeAu4Cd2", "space_group": "I4/mmm", "property": "surface energy and work function", "of": {"face": "(1 0 1)", "termination": "2 Au, with Cd at 0.24 Å beneath it as cut"}, "method": {"name": "r²SCAN on a slab", "program": "dft"}, "notes": ["The cut breaks 12.3 Au–Au (2.81 to 3.00 Å), 12.3 Au–Cd (2.95 Å), 12.3 Ce–Au (3.42 Å) and 3.1 Cd–Cd (2.79 Å) bonds per nm², for the two new faces together.", "The slab is bare and stoichiometric. A learned potential (PET-OMat) chose its cut and starting positions, from which r²SCAN relaxed it.", "The values leave out spin–orbit coupling.", "The remaining notes are on the crystal's structure and ground state.", "r²SCAN leaves the 4f electron of trivalent Ce at the Fermi level, which can make an insulator a metal. A partly filled 4f shell has several states in r²SCAN, and a calculation can end in one that is up to 0.1 eV per atom above the lowest.", "r²SCAN can give a metal moments that are too large, or that the real one lacks, and can choose the wrong order."], "caution": "Some of these results are doubtful; see the notes after them.", "values": {"surface_energy_J_per_m2": null, "work_function_eV": null}, "structure": {"cell": {"a": 7.178, "c": 5.58}, "sites": [["Ce", "2a", 0, 0, 0], ["Au", "8h", 0.3043, 0.3043, 0], ["Cd", "4d", 0, 0.5, 0.25]], "relaxed_in": "r²SCAN", "starting_structure": "a calculated one from the Open Quantum Materials Database", "slab": {"atoms": 28, "thickness_A": 17.6, "surface_cell": {"a": 5.79, "b": 5.79, "gamma": 103.4}}}, "ground_state": {"method": "r²SCAN", "program": "dft", "energy_above_hull_meV_per_atom": 0, "magnetic_order": "antiferromagnetic"}, "notes_on_the_results": {"notes": ["Those differ slightly, which adds to the error of any difference between the runs, and can by itself fail a check.", "The slab, or the cell that it's set against, may not have kept the crystal's state of spins and orbitals. So its figures are unreliable, and none is given as a value."], "on_the_method": {"known_error": "None applies, since it gives no value."}}, "run_times": {"this_property": ["The learned potential PET-OMat, first guess at the structure, which DFT may not use (14 atoms): 9 s on 4 vCPUs (AMD EPYC).", "The learned potential PET-OMat, screening and relaxations of candidate slabs, 3 runs (at most 96 atoms): from 37 s (1 face) to 4.9 min (12 faces) on 16 vCPUs, summing to 6.3 min.", "r²SCAN relaxation in a fixed cell, 4 runs (spin-polarised, cell with vacuum): from 13 min (42 atoms, 16 k-points, 5 steps) to 17 min (56 atoms, 28 k-points, 6 steps) on 16 vCPUs (AMD EPYC), summing to 57 min.", "r²SCAN single point, 7 runs (spin-polarised): from 3.4 min (14 atoms, 684 k-points) to 62 min (42 atoms, 60 k-points, cell with vacuum) on 16 vCPUs (AMD EPYC), summing to 2.4 h.", "r²SCAN relaxation in a fixed cell, with its SCF unconverged, 2 runs (spin-polarised, cell with vacuum): 50 min (42 atoms, 16 k-points) and 58 min (28 atoms, 49 k-points, 2 steps) on 16 vCPUs (AMD EPYC).", "r²SCAN relaxation in a fixed cell, 2 runs (spin-polarised, cell with vacuum): 2.4 h (28 atoms, 49 k-points, 6 steps) and 4.1 h (42 atoms, 16 k-points, 5 steps) on 32 vCPUs.", "r²SCAN single point, with its SCF unconverged (28 atoms, 100 k-points, spin-polarised, cell with vacuum): 45 min on 16 vCPUs (AMD EPYC).", "r²SCAN single point, with its SCF unconverged (42 atoms, 36 k-points, spin-polarised, cell with vacuum): 50 min on 32 vCPUs (AMD EPYC).", "r²SCAN single point, 2 runs (spin-polarised, cell with vacuum): 90 min (28 atoms, 100 k-points) and 2.4 h (42 atoms, 36 k-points) on 32 vCPUs (Intel Xeon).", "r²SCAN single point (14 atoms, 800 k-points, spin-polarised): 11 min on 16 vCPUs (AMD EPYC).", "r²SCAN single point, out of memory (42 atoms, 36 k-points, spin-polarised, cell with vacuum): 3 s on 32 vCPUs (AMD EPYC).", "Together these used 456 vCPU-hours.", "These runs were for 6 cuts of its faces together."]}}